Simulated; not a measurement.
{"formula": "Tl2TeI4Cl2", "space_group": "C2/m", "property": "Bader charges", "method": {"name": "r²SCAN+rVV10, with Bader's analysis of the density", "program": "our DFT code", "known_error": "In our tests on over 100 crystals, our DFT code's and VASP's mean charges of an element differed by 0.01 e in the median, and by about 0.3 e at most, in perchlorates, where our DFT code's match a calculation with all the electrons."}, "notes": ["A Bader charge is not an oxidation state: in a salt it's usually smaller, and in an alloy it also counts how the atoms share the space.", "Our own script averages the atoms' charges, and gives any maximum of the density on a bond between two like atoms of a non-metal or metalloid to those atoms.", "The values leave out spin–orbit coupling.", "The remaining notes are on the crystal's structure and ground state.", "Without spin–orbit coupling, the gap in r²SCAN+rVV10 of a halide of Tl or Pb is typically about 10% too narrow."], "structure": {"cell": {"a": 12.821, "b": 8.086, "c": 8.124, "beta": 130.29}, "sites": [["Tl", "4i", 0.2519, 0, 0.8008], ["Te", "2a", 0, 0, 0], ["I", "8j", 0.0335, 0.2555, 0.2873], ["Cl", "4i", 0.2553, 0, 0.201]], "relaxed_in": "r²SCAN+rVV10", "starting_structure": "a calculated one from the Alexandria database"}, "values": {"mean_charges_e": {"Tl": 0.7, "Te": 1.22, "I": -0.36, "Cl": -0.6}, "mean_basin_volumes_Å3": {"Tl": 33.5, "Te": 20.5, "I": 43.4, "Cl": 30.0}}, "ground_state": {"method": "r²SCAN+rVV10", "program": "our DFT code", "energy_above_hull_meV_per_atom": 15, "magnetic_order": "none"}, "run_times": {"this_property": ["Our DFT code, r²SCAN+rVV10 single point with Bader charges (9 atoms, 5×5×5 k-mesh): 40 s on 4 vCPUs (Intel Xeon)."]}}